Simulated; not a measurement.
{"formula": "Cu2InSn", "space_group": "Pmm2", "property": "Bader charges", "method": {"name": "r²SCAN, with Bader's analysis of the density", "program": "our DFT code", "known_error": "In our tests on over 100 crystals, our DFT code's and VASP's mean charges of an element differed by 0.01 e in the median, and by about 0.3 e at most, in perchlorates, where our DFT code's match a calculation with all the electrons."}, "notes": ["Sites are numbered by element in the order of the structure's list, and are given only where an element's atoms differ by 0.05 e or more.", "A Bader charge is not an oxidation state: in a salt it's usually smaller, and in an alloy it also counts how the atoms share the space.", "Our own script averages the atoms' charges, and gives any maximum of the density on a bond between two like atoms of a non-metal or metalloid to those atoms.", "Electrons between the atoms, as in an electride, count as an atom's unless the density has a maximum there.", "The values leave out spin–orbit coupling.", "The remaining notes are on the crystal's structure and ground state.", "r²SCAN puts grey tin, the reference for Sn, about 0.1 eV per atom too far below white tin, the metal (against the real difference in Mehl et al., arXiv:2010.07168). So a metal's formation energy can be about 0.1 eV too high for each Sn atom, as our fit to measured intermetallics also finds, with a wide scatter. That changes its energy above the hull only where elemental Sn is a competing phase."], "values": {"mean_charges_e": {"Cu": -0.2, "In": 0.25, "Sn": 0.14}, "charges_of_unlike_sites_e": {"Sn1": 0.2, "Sn2": 0.21, "Sn3": 0.02}, "mean_basin_volumes_Å3": {"Cu": 13.9, "In": 21.5, "Sn": 25.1}}, "structure": {"cell": {"a": 4.52, "b": 5.333, "c": 9.28}, "sites": [["Cu", "1a", 0, 0, 0], ["Cu", "1b", 0, 0.5, 0.4972], ["Cu", "2g", 0, 0.2479, 0.7495], ["Cu", "2g", 0, 0.2498, 0.2492], ["In", "1c", 0.5, 0, 0.1667], ["In", "1c", 0.5, 0, 0.8354], ["In", "1d", 0.5, 0.5, 0.3307], ["Sn", "1a", 0, 0, 0.4973], ["Sn", "1b", 0, 0.5, 0.0007], ["Sn", "1d", 0.5, 0.5, 0.6646]], "relaxed_in": "r²SCAN", "starting_structure": "a calculated one, made by putting other elements into a structure from the Materials Project or the Crystallography Open Database and relaxing it with the learned potential PET-OMat"}, "ground_state": {"method": "r²SCAN", "program": "our DFT code", "energy_above_hull_meV_per_atom": 64, "magnetic_order": "none"}, "notes_on_the_results": {"notes": ["The remaining notes are on the crystal's structure and ground state.", "Another structure of this formula, one from Alexandria in space group Pmmn, lies 36 meV per atom below the crystal."]}, "run_times": {"this_property": ["Our DFT code, r²SCAN single point with Bader charges (12 atoms, 392 k-points): 2.5 min on 4 vCPUs (Intel Xeon)."]}}